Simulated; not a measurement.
{"film": "amorphous Ga–Sn–Zn oxide (Ga:Sn:Zn = 1:2:4)", "defect": "one added H", "series": "Added H atoms in amorphous Ga–Sn–Zn oxide (Ga:Sn:Zn = 1:2:4), from site to site", "method": "Plane-wave PAW DFT in our DFT code, at the one k-point (¼, ¼, ¼) and at the film's own fixed lattice. r²SCAN found the structures, with the middle of a smooth cutoff at 330 eV in the searches and then at 540 eV. HSE06, DD-PBE0 and HISS are single points at those structures, at 510 eV. DD-PBE0 has 1/ε∞ = 0.275 of exact exchange, by the film's calculated ε∞, and HISS is a double range-separated hybrid. An even number of electrons was relaxed without spin, and then tested for a lower magnetic state in r²SCAN, but in the hybrids only at saddles with a narrow gap. \"HSE06, relaxed\" is no single point, but has each structure converged again in HSE06. At each charge DFT relaxed starting structures about the site, and for a full shell that stayed there a learned potential proposed more. The lowest form at the site was taken, which needn't be the lowest in the cell. Where hops were searched, it then settled, step by step, into any lower minimum that it reaches with its electrons kept, either over less than 0.2 eV or, if that minimum is no hop away, by a way no higher than its lowest hop. Values are for the settled form unless they say otherwise. H was searched throughout one sphere, of radius 3.5 Å about an O, so its forms lie at different places. At +1 it's a hydroxyl. At −1 it was searched as H⁻ on metal, and separately as a hydroxyl beside two electrons that metals trap within 4.2 Å of the H, and a level takes the lower of those in each method unless it says otherwise. That second search mostly began by drawing two metals together as the O between them made way, or by making room for a lone pair on any Sn, Sb or Ge. It had no learned potential, hops or settling, so how fast its form arises is unknown, and charge 0 wasn't started from it. A hop moves an O or H by over 1.5 Å to another site, or changes what an H is bonded to. It keeps any trapped electrons at every minimum and saddle on its way, and in r²SCAN has a barrier back of at least 0.15 eV. Its barrier is r²SCAN's highest saddle over the start, with no zero-point energy or correction for images. Where it has several, those within 0.1 eV of that one were tested too, and some lower ones, as where its prefactor is large. Its rate adds the waiting time over any of them that lengthens the wait by a quarter or more in some method. An untested one may still be the slowest. A rate is along that one way, and counts no time in any minimum but the start. A hop's end may fall further. A single hop may be undone, so these aren't the activation energies of diffusion. Climbing-image nudged elastic bands (NEBs) ran towards the likeliest neighbouring minima. A saddle was sought at each hump, and any that converged was relaxed down both sides, until saddles, or NEBs with no hump, joined the two ends, or a few rounds had run. The lowest hops found are given, with each sort of end in turn. Rates are from harmonic transition-state theory with quantum modes and no thermal expansion, times Skodje and Truhlar's tunnelling factor for a parabolic barrier. A prefactor is one saddle's rate divided by exp(−barrier/kT), so it includes the zero-point energy, which the barrier leaves out. Every method's rate has r²SCAN's prefactor, in which any other mode within 15 cm⁻¹ of zero counts as 15. The modes are the whole cell's, at the lower cutoff. Structures and charges are r²SCAN's. A metal counts as bonded to O and to H within 2.35 and 2.2 Å for Ga, 2.6 and 2.35 Å for Sn and 2.5 and 2.25 Å for Zn. A bond to O is broken or made if it passes that by 0.15 Å on both sides. Coordinates are in Å from the O, the vacant site, the H or the middle of two H.", "film's_making": "The film is modelled by 6 cubic and periodic cells of 165 atoms, with no surface and no hydrogen of their own. They're fully oxidised (Ga at +3, Sn at +4, Zn at +2), so no cation dopes them, and they have no carriers. A learned potential cooled each from a melt, at 30 K/ps from 1,900 to 700 K, at no pressure. Its cations began mixed at random, and cells so small can't show whether they would separate. r²SCAN relaxed the cells to zero pressure, though a cube keeps a shear stress, mostly of 1 to 2 GPa, and aged them: it put a vacancy (neutral, and +2) or a proton at each O, or a hydride beside each metal atom, relaxed, undid that and relaxed again, and kept forms that were over 0.04 eV lower with no O–O or metal–metal bond. A wider search can still find lower ones. A sputtered or ALD film isn't made so, and its structure may differ.", "known_errors": "A random sample of defects was repeated, across some tens of amorphous oxides of In or Sn with various other cations. At the same structures, 55 r²SCAN barriers differed in VASP by 0.04 eV (root mean square; 5% of their mean). Against the RPA at the same structures, 227 barriers differed by 14% of their mean in r²SCAN, 8% in HSE06, 7% in DD-PBE0 and 18% in HISS (root mean squares). On average r²SCAN's were 7% lower, and HISS's 7% higher. The following tests are of the same methods in amorphous In–Ga–Zn oxides, and not in this film. At 34 sites r²SCAN's search was repeated with twice the effort and another seed. Of their 50 lowest barriers, 37 stayed within 0.05 eV. The rest moved by a median of 24%, and three several-fold, mostly as the defect began in another form. At the full cutoff and with opposite finite differences, 12 hops' r²SCAN prefactors moved by 0.08 of a decade (root mean square; 20%), but the harmonic approximation itself wasn't tested. Converged again in cells eight times as large, in r²SCAN at the lower cutoff, 61 barriers moved by 0.10 eV (root mean square; 12% of their mean), and most where the defect rearranges the film widely. Nine more had saddles whose filled level lay over r²SCAN's conduction edge or within 0.3 eV of it, and at least four of those ionised. Even with their electrons kept at the defect, the nine fell by 25% on average (17% in HSE06 at those structures), and two by over 75%. ", "lab_check": "Nothing that this method gives for defects in this film has been checked against measurements. Against six measured amorphous oxides with Sn or Mg, HSE06's gaps were on average 31% too narrow, and HISS's and DD-PBE0's 12 and 15% off (root mean squares). What follows is of the same method in oxides of In, Ga and Zn alone. We found no measurement of single hops in a film, or of H⁻'s, so only H⁺'s long-range diffusion was tested. For H⁺ in crystalline In₂O₃, HSE06's diffusivity at 450 °C was 6 times the measured one, within our bar of 30 times, but its activation energy was 44% (0.21 eV) too high, which misses our bar of 25%. In amorphous InGaZnO₄, HSE06's diffusivity (a geometric mean of eight cells) was off from four measured ones by a factor of 12 (from the logarithms' root mean square), within the bar of 30, being about 12 times too low at 100 °C and 19 times too high at 400. Its activation energy was 54% (0.44 eV) over the slope through those four, which misses the bar of 25%, and the other methods' were 46 to 68% over. The search was widened after the first comparison, in which HSE06 had a factor of 14 and 61%. The four are from one study, by way of a later paper's figure, of films rich in H whose ratio we took to be 1:1:1, and don't lie on one line: deuterium's slope up to 200 °C is 0.89 eV, and H's from 300 °C is 1.29. In crystalline ZnO, where we set no bar as measured slopes disagree, HSE06's diffusivity at 300 °C was about 85 times two measured ones, which traps may lower. Models of films' anneals and transistors' drift that were built on like calculations have missed their tests against measurements.", "cell": {"atoms": "Ga10 Sn20 Zn40 O95", "side_Å": 12.68, "film's_density_g/cm³": 5.86}, "site": "cell 6, site 151, an O that was chosen at random, apart from its cell's others", "charges": [{"charge": "+1", "start": {"hydrogen_is": "a hydroxyl", "hydrogen": [{"nearest_O_Å": 0.975, "next_O_Å": 1.87, "between_those_O_Å": 2.73, "nearest_O's_metals": "Zn at 1.97 Å (4 O), Sn at 2.07 Å (6 O)", "Bader_charge_e": 0.61}]}, "search": "19 relaxations at neighbouring places, 47 NEBs and 52 saddles", "hops": [{"hop": "the proton moves to another O", "saddles_on_the_way": 4, "H_moves_Å": [2.97], "film's_change": {"furthest_move": "Zn by 1.89 Å", "move_over_0.5_Å": "2 Zn", "bonds_broken": "3 Zn–O", "bonds_made": "3 Zn–O"}, "saddle": {"its_unstable_mode_moves_most": "H", "hydrogen": [{"nearest_O_Å": 1.191, "next_O_Å": 1.27, "between_those_O_Å": 2.36, "nearest_O's_metals": "Zn at 1.97 Å (5 O), Sn at 2.09 Å (6 O), Sn at 2.28 Å (6 O)", "Bader_charge_e": 0.61}], "atoms_within_3.5_Å_of_the_moving_H_xyz": "H 0.00 0.00 0.00; O -0.50 -0.91 -0.58; O 0.56 0.40 1.07; Sn 0.28 -1.56 1.46; Zn 2.22 1.17 0.56; O 1.85 -0.13 -1.91; Zn -1.73 -0.48 -2.07; Sn 0.84 -2.04 -1.71; O 1.72 -2.30 0.14; O -1.52 -1.23 2.48; O -0.82 1.22 -2.81; O -2.35 1.51 1.52; O -0.97 3.20 -0.34; Ga -1.75 0.53 2.90", "imaginary_wavenumber_cm⁻¹": 1014}, "end": {"hydrogen_is": "a hydroxyl", "hydrogen": [{"nearest_O_Å": 0.971, "next_O_Å": 2.29, "between_those_O_Å": 2.74, "nearest_O's_metals": "Zn at 2.09 Å (5 O), Sn at 2.24 Å (6 O), Sn at 2.26 Å (6 O)", "Bader_charge_e": 0.59}]}, "end_over_the_start_eV": {"r²SCAN": 0.31, "HSE06": 0.43, "DD-PBE0": 0.43, "HISS": 0.42, "HSE06, relaxed": 0.4}, "barrier_eV": {"r²SCAN": 0.52, "HSE06": 0.59, "DD-PBE0": 0.61, "HISS": 0.69, "HSE06, relaxed": 0.6}, "barrier's_range_across_methods": {"eV": 0.17, "percent_of_their_mean": 28}, "zero-point_change_eV": -0.14, "other_saddles_that_slow_it": [{"over_r²SCAN's_highest_eV": {"r²SCAN": -0.23, "HSE06": -0.26, "DD-PBE0": -0.27, "HISS": -0.35}, "imaginary_wavenumber_cm⁻¹": 49, "zero-point_change_eV": -0.02, "prefactor_THz": {"100 °C": 9.3, "250 °C": 9.1, "400 °C": 9.0}}], "rates": {"100 °C": {"prefactor_THz": 2400.0, "log10_of_the_rate_per_second": {"r²SCAN": 8.2, "HSE06": 7.3, "DD-PBE0": 7.1, "HISS": 6.0, "HSE06, relaxed": 7.3}, "range_in_decades": 2.2, "H's_rate_over_D's": 3.4}, "250 °C": {"prefactor_THz": 710.0, "log10_of_the_rate_per_second": {"r²SCAN": 9.6, "HSE06": 9.0, "DD-PBE0": 8.9, "HISS": 8.2, "HSE06, relaxed": 9.0}, "range_in_decades": 1.5, "H's_rate_over_D's": 2.2}, "400 °C": {"prefactor_THz": 380.0, "log10_of_the_rate_per_second": {"r²SCAN": 10.4, "HSE06": 10.0, "DD-PBE0": 9.9, "HISS": 9.3, "HSE06, relaxed": 9.9}, "range_in_decades": 1.1, "H's_rate_over_D's": 1.7}}, "notes": ["Its rates, and H's over D's (in r²SCAN), count the other saddle given too, while the barrier and the prefactor beside them are those of r²SCAN's highest alone. A height over it is from single points at both saddles, as the search left them, with spin tested only at a narrow gap. Relaxed HSE06 takes HSE06's."]}, {"hop": "the proton moves to another O", "saddles_on_the_way": 1, "H_moves_Å": [2.09], "film's_change": {"furthest_move": "Zn by 1.05 Å", "move_over_0.5_Å": "1 Zn", "bonds_broken": "1 Zn–O", "bonds_made": "1 Zn–O"}, "saddle": {"its_unstable_mode_moves_most": "H", "hydrogen": [{"nearest_O_Å": 1.171, "next_O_Å": 1.31, "between_those_O_Å": 2.48, "nearest_O's_metals": "Sn at 2.08 Å (6 O), Sn at 2.11 Å (5 O)", "Bader_charge_e": 0.62}], "atoms_within_3.5_Å_of_the_moving_H_xyz": "H 0.00 0.00 0.00; O 1.00 -0.29 -0.54; O -1.17 0.26 0.52; Zn -1.67 1.07 -1.16; Zn 0.89 -1.83 1.58; O -1.01 -2.33 -0.77; Sn -2.35 -1.40 0.56; O -0.85 0.00 -2.73; Sn 1.17 -0.25 -2.61; O 2.30 1.76 0.55; Zn 1.30 1.47 2.26; O 1.13 -0.40 2.80; Sn 3.04 0.14 -0.27; O -1.17 -1.98 2.20; O -0.14 2.65 1.88; O -0.91 2.88 -1.38; O -3.02 -0.61 -1.33", "imaginary_wavenumber_cm⁻¹": 832}, "end": {"hydrogen_is": "a hydroxyl", "hydrogen": [{"nearest_O_Å": 0.971, "next_O_Å": 2.06, "between_those_O_Å": 2.54, "nearest_O's_metals": "Sn at 2.11 Å (6 O), Sn at 2.18 Å (5 O)", "Bader_charge_e": 0.59}]}, "end_over_the_start_eV": {"r²SCAN": 0.55, "HSE06": 0.67, "DD-PBE0": 0.68, "HISS": 0.72, "HSE06, relaxed": 0.65}, "barrier_eV": {"r²SCAN": 0.72, "HSE06": 0.8, "DD-PBE0": 0.82, "HISS": 0.89, "HSE06, relaxed": 0.8}, "barrier's_range_across_methods": {"eV": 0.17, "percent_of_their_mean": 22}, "zero-point_change_eV": -0.14, "rates": {"100 °C": {"prefactor_THz": 1900.0, "log10_of_the_rate_per_second": {"r²SCAN": 5.6, "HSE06": 4.5, "DD-PBE0": 4.3, "HISS": 3.3, "HSE06, relaxed": 4.5}, "range_in_decades": 2.3, "H's_rate_over_D's": 3.2}, "250 °C": {"prefactor_THz": 630.0, "log10_of_the_rate_per_second": {"r²SCAN": 7.9, "HSE06": 7.1, "DD-PBE0": 6.9, "HISS": 6.2, "HSE06, relaxed": 7.1}, "range_in_decades": 1.7, "H's_rate_over_D's": 2.4}, "400 °C": {"prefactor_THz": 340.0, "log10_of_the_rate_per_second": {"r²SCAN": 9.2, "HSE06": 8.6, "DD-PBE0": 8.4, "HISS": 7.9, "HSE06, relaxed": 8.6}, "range_in_decades": 1.3, "H's_rate_over_D's": 2.1}}}, {"hop": "the proton moves to another O", "saddles_on_the_way": 4, "at_the_highest": "H turns on its O", "H_moves_Å": [3.36], "film's_change": {"furthest_move": "Zn by 1.24 Å", "move_over_0.5_Å": "2 Zn and 2 O", "bonds_broken": "2 Zn–O", "bonds_made": "1 Sn–O and 2 Zn–O"}, "saddle": {"its_unstable_mode_moves_most": "H", "hydrogen": [{"nearest_O_Å": 0.97, "next_O_Å": 2.43, "between_those_O_Å": 2.92, "nearest_O's_metals": "Ga at 1.92 Å (4 O), Sn at 2.10 Å (5 O)", "Bader_charge_e": 0.58}], "atoms_within_3.5_Å_of_the_moving_H_xyz": "H 0.00 0.00 0.00; O -0.57 0.28 0.74; Ga -2.24 0.44 -0.20; Sn 0.57 -0.65 2.24; O 0.60 -2.34 0.21; O 0.81 2.26 -0.50; O -1.52 0.45 -1.88; O 1.53 0.04 -1.94; O 2.17 -0.19 1.18; Zn 2.38 1.05 -0.24; Zn 1.50 -1.88 -1.39; Sn 0.14 1.58 -2.32; O -2.90 -1.24 0.01; O -1.05 -1.75 2.49; Ga 0.72 3.18 1.06", "imaginary_wavenumber_cm⁻¹": 247}, "end": {"hydrogen_is": "a hydroxyl", "hydrogen": [{"nearest_O_Å": 1.018, "next_O_Å": 1.51, "between_those_O_Å": 2.53, "nearest_O's_metals": "Ga at 1.93 Å (4 O), Sn at 2.08 Å (6 O), Zn at 2.33 Å (4 O)", "Bader_charge_e": 0.62}]}, "end_over_the_start_eV": {"r²SCAN": 0.37, "HSE06": 0.48, "DD-PBE0": 0.48, "HISS": 0.48, "HSE06, relaxed": 0.47}, "barrier_eV": {"r²SCAN": 0.9, "HSE06": 1.0, "DD-PBE0": 0.99, "HISS": 0.96, "HSE06, relaxed": 0.99}, "barrier's_range_across_methods": {"eV": 0.1, "percent_of_their_mean": 10}, "zero-point_change_eV": -0.03, "other_saddles_that_slow_it": [{"over_r²SCAN's_highest_eV": {"r²SCAN": -0.14, "HSE06": -0.15, "DD-PBE0": -0.14, "HISS": -0.11}, "imaginary_wavenumber_cm⁻¹": 612, "zero-point_change_eV": -0.12, "prefactor_THz": {"100 °C": 530.0, "250 °C": 220.0, "400 °C": 140.0}}], "rates": {"100 °C": {"prefactor_THz": 260.0, "log10_of_the_rate_per_second": {"r²SCAN": 2.3, "HSE06": 1.0, "DD-PBE0": 1.0, "HISS": 1.4, "HSE06, relaxed": 1.0}, "range_in_decades": 1.3, "H's_rate_over_D's": 1.2}, "250 °C": {"prefactor_THz": 290.0, "log10_of_the_rate_per_second": {"r²SCAN": 5.8, "HSE06": 4.8, "DD-PBE0": 4.8, "HISS": 5.2, "HSE06, relaxed": 4.9}, "range_in_decades": 1.0, "H's_rate_over_D's": 1.3}, "400 °C": {"prefactor_THz": 300.0, "log10_of_the_rate_per_second": {"r²SCAN": 7.7, "HSE06": 7.0, "DD-PBE0": 7.0, "HISS": 7.2, "HSE06, relaxed": 7.0}, "range_in_decades": 0.7, "H's_rate_over_D's": 1.3}}, "notes": ["Its rates, and H's over D's (in r²SCAN), count the other saddle given too, while the barrier and the prefactor beside them are those of r²SCAN's highest alone. A height over it is from single points at both saddles, as the search left them, with spin tested only at a narrow gap. Relaxed HSE06 takes HSE06's."]}]}, {"charge": "−1", "start": {"hydrogen_is": "H on metal", "hydrogen": [{"nearest_O_Å": 2.387, "its_metals": "Zn at 1.73 Å (3 O), Sn at 1.86 Å (4 O)", "Bader_charge_e": -0.39}]}, "search": "61 relaxations at neighbouring places, 26 NEBs and 27 saddles", "ionising": "It can give electrons to the conduction band, as it becomes a hydroxyl. In r²SCAN the lowest such way found has its top 1.12 eV over the start. That is only an upper bound, and has no rate, since the band lies well over its true edge at this k-point.", "hops": [{"hop": "H moves among the metals", "saddles_on_the_way": 3, "at_the_highest": "a rearrangement on the way", "H_moves_Å": [1.75], "film's_change": {"furthest_move": "O by 0.95 Å", "move_over_0.5_Å": "5 O and 3 Zn", "bonds_broken": "1 Sn–O and 4 Zn–O", "bonds_made": "1 Ga–O, 1 Sn–O and 4 Zn–O"}, "saddle": {"its_unstable_mode_moves_most": "H", "hydrogen": [{"nearest_O_Å": 2.394, "its_metals": "Zn at 1.86 Å (4 O), Sn at 2.05 Å (5 O)", "Bader_charge_e": -0.48}], "atoms_within_3.5_Å_of_the_moving_H_xyz": "H 0.00 0.00 0.00; Zn 1.74 0.65 -0.05; Sn -2.00 -0.43 0.13; Ga 0.51 -1.46 -1.62; O -1.26 -0.76 -1.89; O -0.98 -0.90 2.03; O 1.32 1.73 1.53; O 2.06 -0.46 -1.71; O -2.28 1.51 0.09; O 0.63 -2.66 -0.28; Sn 0.47 0.61 2.99; Zn -0.36 -2.78 1.40; O 2.90 -1.07 0.87; Zn -0.83 0.67 -3.30", "imaginary_wavenumber_cm⁻¹": 56}, "end": {"hydrogen_is": "H on metal", "hydrogen": [{"nearest_O_Å": 2.147, "its_metals": "Sn at 1.72 Å (5 O)", "Bader_charge_e": -0.36}]}, "end_over_the_start_eV": {"r²SCAN": 0.41, "HSE06": 0.42, "DD-PBE0": 0.43, "HISS": 0.49, "HSE06, relaxed": 0.43}, "barrier_eV": {"r²SCAN": 0.6, "HSE06": 0.69, "DD-PBE0": 0.72, "HISS": 0.89, "HSE06, relaxed": 0.7}, "barrier's_range_across_methods": {"eV": 0.29, "percent_of_their_mean": 40}, "zero-point_change_eV": -0.1, "other_saddles_that_slow_it": [{"over_r²SCAN's_highest_eV": {"r²SCAN": -0.1, "HSE06": -0.16, "DD-PBE0": -0.19, "HISS": -0.28}, "imaginary_wavenumber_cm⁻¹": 51, "zero-point_change_eV": -0.05, "prefactor_THz": {"100 °C": 5.3, "250 °C": 4.4, "400 °C": 4.1}}], "rates": {"100 °C": {"prefactor_THz": 240.0, "log10_of_the_rate_per_second": {"r²SCAN": 5.8, "HSE06": 5.0, "DD-PBE0": 4.6, "HISS": 2.4, "HSE06, relaxed": 4.8}, "range_in_decades": 3.4, "H's_rate_over_D's": 1.1}, "250 °C": {"prefactor_THz": 140.0, "log10_of_the_rate_per_second": {"r²SCAN": 7.7, "HSE06": 7.3, "DD-PBE0": 7.0, "HISS": 5.6, "HSE06, relaxed": 7.2}, "range_in_decades": 2.1, "H's_rate_over_D's": 1.0}, "400 °C": {"prefactor_THz": 110.0, "log10_of_the_rate_per_second": {"r²SCAN": 8.8, "HSE06": 8.5, "DD-PBE0": 8.3, "HISS": 7.3, "HSE06, relaxed": 8.4}, "range_in_decades": 1.4, "H's_rate_over_D's": 1.0}}, "notes": ["Its rates, and H's over D's (in r²SCAN), count the other saddle given too, while the barrier and the prefactor beside them are those of r²SCAN's highest alone. A height over it is from single points at both saddles, as the search left them, with spin tested only at a narrow gap. Relaxed HSE06 takes HSE06's."]}, {"hop": "from H on metal to a hydroxyl", "saddles_on_the_way": 1, "H_moves_Å": [1.45], "film's_change": {"furthest_move": "Zn by 0.66 Å", "move_over_0.5_Å": "1 Zn", "bonds_broken": "2 Zn–O", "bonds_made": "3 Zn–O"}, "saddle": {"its_unstable_mode_moves_most": "H", "hydrogen": [{"nearest_O_Å": 1.37, "next_O_Å": 2.66, "between_those_O_Å": 2.98, "nearest_O's_metals": "Zn at 2.00 Å (4 O), Sn at 2.13 Å (6 O), Sn at 2.15 Å (6 O)", "its_metals": "Sn at 1.85 Å (4 O)", "Bader_charge_e": 0.06}], "atoms_within_3.5_Å_of_the_moving_H_xyz": "H 0.00 0.00 0.00; O -1.11 -0.81 0.07; Sn 0.84 1.05 1.26; Zn -0.34 -2.62 -0.29; O -1.18 1.71 1.66; O 1.68 -0.66 1.98; Sn -2.43 -0.11 -1.44; Sn -2.09 -0.24 1.90; O -1.81 1.77 -1.31; Zn 2.26 1.23 -1.37; O 1.59 2.50 -0.05; O 0.89 -2.23 -1.76; O 3.19 -0.57 -0.55; Ga 0.70 -0.99 -3.06; O -1.07 -0.31 -3.22; Zn -1.63 3.02 0.32", "imaginary_wavenumber_cm⁻¹": 1187}, "end": {"hydrogen_is": "a hydroxyl", "hydrogen": [{"nearest_O_Å": 0.993, "next_O_Å": 2.71, "between_those_O_Å": 3.29, "nearest_O's_metals": "Zn at 2.08 Å (4 O), Sn at 2.22 Å (6 O), Sn at 2.26 Å (6 O)", "Bader_charge_e": 0.5}], "trapped_electrons": {"of_the_highest_filled_level": "Sn with 4 O has 14% (and gains 0.68 e)"}}, "end_over_the_start_eV": {"r²SCAN": 0.49, "HSE06": 0.66, "DD-PBE0": 0.77, "HISS": 1.15}, "barrier_eV": {"r²SCAN": 0.9, "HSE06": 1.0, "DD-PBE0": 1.05, "HISS": 1.28, "HSE06, relaxed": 1.0}, "barrier's_range_across_methods": {"eV": 0.38, "percent_of_their_mean": 37}, "zero-point_change_eV": -0.1, "rates": {"100 °C": {"prefactor_THz": 180.0, "log10_of_the_rate_per_second": {"HSE06": 0.8, "DD-PBE0": 0.1, "HISS": -3.1, "HSE06, relaxed": 0.7}, "range_in_decades": 3.9, "H's_rate_over_D's": 3.3}, "250 °C": {"prefactor_THz": 59.0, "log10_of_the_rate_per_second": {"HSE06": 4.2, "DD-PBE0": 3.7, "HISS": 1.4, "HSE06, relaxed": 4.1}, "range_in_decades": 2.8, "H's_rate_over_D's": 2.1}, "400 °C": {"prefactor_THz": 38.0, "log10_of_the_rate_per_second": {"HSE06": 6.1, "DD-PBE0": 5.7, "HISS": 4.0, "HSE06, relaxed": 6.1}, "range_in_decades": 2.1, "H's_rate_over_D's": 1.7}}, "notes": ["At the saddle, in r²SCAN, the highest filled level lies over the conduction edge or within 0.3 eV of it, so in a larger cell the band may take its electrons.", "At the end, in r²SCAN, HSE06 and HISS, the highest filled level lies over the conduction edge or within 0.3 eV of it, so in a larger cell the band may take its electrons.", "At the end, relaxing in HSE06 led to another structure, with a move of 0.5 Å, so that has no value."]}]}], "note_on_the_runs": "A run of rough relaxations has up to four, with the time of all and the steps of the longest.", "run_times": ["rough r²SCAN relaxations of a search, in our DFT code, 23 runs (166 atoms): 151 to 2,120 s each on 4 vCPUs (AMD EPYC, Intel Xeon).", "rough r²SCAN bands, with their saddles and descents, in our DFT code, 73 runs (166 atoms): 165 to 6,196 s each on 4 vCPUs (AMD EPYC, Intel Xeon).", "r²SCAN saddle search and single point, in our DFT code, 5 runs (166 atoms): 218 to 371 s each on 8 vCPUs (AMD EPYC, Intel Xeon).", "single points in HSE06, DD-PBE0, HISS, with the search for lower states, in our DFT code, 10 runs (166 atoms): 39 to 101 s each on one H100.", "HSE06 saddle search and single point, in our DFT code, 5 runs (166 atoms): 30 to 40 s each on one H100.", "r²SCAN relaxation and single point, in our DFT code, 6 runs (166 atoms): 201 to 523 s each on 8 vCPUs (AMD EPYC, Intel Xeon).", "HSE06 relaxation and single point, in our DFT code, 5 runs (166 atoms): 22 to 43 s each on one H100.", "the whole cell's rough r²SCAN force constants, by finite differences, in our DFT code, 11 runs (166 atoms): 189 to 221 s each on one H100.", "single points in r²SCAN, HSE06, DD-PBE0, HISS, with the search for lower states, in our DFT code, 7 runs (166 atoms): 42 to 71 s each on one H100."]}